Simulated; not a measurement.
{"fragment": "CH3CNCH3", "formula": "C3H6N", "face": "NiAl(110)", "about": "Part of a network of reactions for the thermal atomic layer deposition of NiAl on itself. The slab was cut from the crystal at rev-vdW-DF2's lattice (a = 2.881 Å), and is 6.2 Å thick, with its lowest 50% of atoms held and Al and Ni outermost. In rev-vdW-DF2 it had the lowest surface energy of 8 endings of 5 low-index faces that aren't polar, each in its smallest cell, at chemical potentials midway between those of the film's equilibria with its two neighbouring solids. In rev-vdW-DF2's tests of this slab with Cl, CO and an adatom, a finer k-mesh than the energies' moved an energy of adsorption by up to 0.02 eV (1.2%), a wider cell (where the site was the same) by 0.01 eV (1.1%), and more held layers by 0.04 eV (2.9%), where the percentages are of those energies' mean size.", "method": "Plane-wave PAW DFT. rev-vdW-DF2 made the structures and vibrations, from starts that learned potentials proposed, and r²SCAN+rVV10, optB88-vdW and RPBE are single points on those structures. optB88-vdW is close kin to rev-vdW-DF2, so their agreement shows little, and RPBE has no dispersion, so it binds large fragments too weakly. A star marks what is adsorbed. Each fragment is alone in its cell on a clean face, where a film that grows is crowded and rough. Energies are electronic, with no zero-point energy unless they say so. The slab is Al32Ni32, with its lowest 32 atoms held, in a cell of 0.94 nm² by 22.5 Å, with a dipole correction. Its k-mesh is 2×2 shifted for structures and 3×3 for energies, which are extrapolated from a Gaussian smearing of 0.2 eV. Each energy had a search for lower electronic states. rev-vdW-DF2's also tested for a magnet, and the other methods have spin only where it found one. Free molecules and solids were relaxed in rev-vdW-DF2 too, in cells and meshes of their own, and each method has one cutoff for them and the slab. Atoms count as bonded within 1.22 times the sum of their covalent radii plus 0.1 Å, and hollows of different stacking aren't told apart. Wavenumbers are with the slab held still, so by the reduced mass the stretch of a bond to one of its atoms is too low, by up to about half where that atom is much the lighter.", "search": "The learned potential PET-MAD relaxed 112 starts, which were made by docking it at random sites. It then tried 64 changes to the lowest. Another learned potential relaxed 144 more starts. DFT relaxed 4 of the proposed structures.", "known_errors": ["Against 9 binding energies of H, O and small molecules on Ru, Rh and Ir, derived from measurements, the mean absolute error was 0.33 eV (29% of the mean size) in rev-vdW-DF2, 0.49 (43%) in r²SCAN+rVV10, 0.33 (29%) in optB88-vdW and 0.29 (25%) in RPBE. In rev-vdW-DF2, all of them were too strong. RPBE's error is mostly that of NH₃ and two alkanes, which it binds too weakly or not at all. In rev-vdW-DF2, 7 differences between them of over 0.2 eV (0.61 on average) were 25% off, and 100% had the right sign. So rev-vdW-DF2 missed our pass mark (0.2 eV and 25%, with differences under 50% off and 85% right in sign). Trends between faces are barely tested. No measured case had a halogen, a precursor or a large ligand, or was on Mo or a compound.", "A random 75 early fragments were searched again, about three times as hard and from another seed. In rev-vdW-DF2 that found a state over 0.1 eV lower (3% of a mean formation energy) in 6 of them, by at most 0.8 eV. The larger ones among them had had about 50 to 65 starts on PET-MAD, where later ones have 112."], "formation_energy_eV": {"reaction": "3 CH4(g) + NH3(g) → CH3CNCH3* + 4.5 H2(g)", "rev-vdW-DF2": 2.65, "r²SCAN+rVV10": 2.88, "optB88-vdW": 2.62, "RPBE": 4.11, "range": "1.49 eV, 49% of their mean size (0.26 eV without RPBE)", "signs": "agree"}, "in_rev-vdW-DF2": {"bonded": "C to 1 Al and 2 Ni; N to 1 Al and 1 Ni", "bonds_to_the_slab_Å": {"C5–Ni(s)": [1.95, 2.26], "C5–Al(s)": [2.48], "N6–Al(s)": [1.94], "N6–Ni(s)": [2.11]}, "own_bonds_Å": {"C1–C5": 1.51, "C5–N6": 1.37, "N6–C7": 1.47}, "bader_charge_e": -0.89, "bader_charges_e": {"C1": -0.01, "C5": 0.04, "N6": -1.34, "C7": 0.3}, "work_function_eV": {"clean": 4.89, "with_it": 3.98}, "d_band_centre_of_the_bonded_atoms_when_clean_eV": -1.53, "largest_move_of_a_slab_atom_Å": 0.16, "wavenumbers_cm-1": "88 117 144 191 220 249 267 299 369 415 622 866 938 1006 1044 1072 1141 1270 1332 1386 1412 1414 1435 1440 2905 2925 2966 2991 2998 3008", "poses_and_their_eV_above_it_on_the_structures_mesh": [["C to 1 Ni; N to 1 Al", 0.0], ["C to 1 Al and 2 Ni; N to 1 Al and 1 Ni", 0.0], ["C to 1 Al and 1 Ni; N to 1 Al and 1 Ni", 0.06]], "structure_Å": "C1 0.00 0.00 2.68; H2 0.52 -0.95 2.49; H3 0.71 0.70 3.16; H4 -0.81 -0.21 3.40; C5 -0.63 0.56 1.42; N6 -1.16 1.82 1.50; C7 -1.13 2.60 2.75; H8 -1.73 2.09 3.52; H9 -1.58 3.58 2.55; H10 -0.11 2.74 3.12; Al(s) 1.13 -0.35 -0.08; Ni(s) -1.35 -0.42 -0.10; Ni(s) 0.29 2.03 -0.02; Al(s) -2.37 2.10 0.01"}, "run_times": ["a search for a fragment's poses with the learned potential PET-MAD (74 atoms): 442 s on 16 vCPUs (Intel Xeon).", "relaxations with a learned potential, and not DFT (74 atoms): 22 s on one shared H100.", "rev-vdW-DF2 relaxation of a slab, 5 runs (64 to 74 atoms): 23 to 222 s each on 16 vCPUs (AMD EPYC).", "rev-vdW-DF2 single point on a slab, with a search for lower electronic states, 4 runs (64 to 74 atoms): 11 to 268 s each on 16 vCPUs (AMD EPYC).", "r²SCAN+rVV10 single point on a slab, with a search for lower electronic states, 2 runs (64 to 74 atoms): 71 to 105 s each on 16 vCPUs (AMD EPYC).", "optB88-vdW single point on a slab, with a search for lower electronic states, 2 runs (64 to 74 atoms): 18 to 49 s each on 16 vCPUs (AMD EPYC).", "RPBE single point on a slab, with a search for lower electronic states, 2 runs (64 to 74 atoms): 17 to 37 s each on 16 vCPUs (AMD EPYC).", "rev-vdW-DF2 force constants of an adsorbate by finite differences in the DFT code, 2 runs (74 atoms): 408 to 613 s each on 16 vCPUs (AMD EPYC)."]}